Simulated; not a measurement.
{"material": "BiGaO₃/Ba₀.₅Sr₀.₅TiO₃ on SrTiO₃(001)", "family": "junctions of perovskite oxides", "design": {"substrate": "SrTiO3", "face": "001", "first": "BiGaO3", "second": "Ba0.5Sr0.5TiO3"}, "junction": "BiGaO₃/Ba₀.₅Sr₀.₅TiO₃ on SrTiO₃(001)", "structure": "perovskite", "substrate": "SrTiO₃", "face": "(001)", "method": {"program": "dft", "version": "0.2.0 for most permittivities and relaxations of superlattices", "settings": "PAW at 520 eV. Each layer is relaxed in r²SCAN as a strained bulk crystal. Its band edges are those of a dielectric-dependent hybrid, which is PBE0 with its share of exact exchange set once to the inverse of the layer's electronic permittivity in r²SCAN. r²SCAN adds the shifts from a finer k-mesh and from spin–orbit coupling. The potentials at the atoms of an r²SCAN superlattice line up the two layers, whose middles are held while the interfaces relax, and the barriers are the mean of its two interfaces'."}, "check_against_measurements": {"summary": "The barrier for holes was compared with five measured junctions (Schafranek et al., 2011; Treske et al., 2015; Baniecki et al., 2017; Kim et al., 2019; Hoffmann et al., 2026), which are too few for a verdict. Two of the five are photoemission values that their authors think 0.3 and 0.4 eV too small, and two more junctions were left out since laboratories disagree. Its mean error was 0.58 eV in a value, more than the measured values' mean size of 0.34 eV, and 0.43 eV in a change between two junctions, which beats predicting no change (0.73 eV) only through one of the five. Two barriers calculated as 1.1 eV were measured as 0.16 and 0.30 eV, and one calculated as −0.54 eV as 0.15 eV. HSE06, which hadn't been chosen beforehand, did better on the same five, with 0.37 eV in a value and 0.16 eV in a change. The barrier for electrons did worse than predicting no change, with a mean error of 1.2 eV on six junctions, whose values were derived from valence offsets and gaps, or from tunnelling fits that their authors call underestimates (Kim et al., 2017 and 2019; Cho et al., 2021). Alloys and the gaps are unchecked.", "properties": {"barrier for holes": {"bar": "missed, with too few cases, an error in a change of 0.43 eV, against a bar of 0.35 and 0.73 for predicting no change, and an error in a value of 0.58 eV, against a bar of 0.17", "least_change_taken_as_resolved": "0.75 eV"}}, "failed": {"barrier for electrons": "an error in a change of 0.83 eV, against a bar of 0.13 and 0.27 for predicting no change"}}, "warnings": "An alloy is one small ordered cell, the interfaces are undoped, and the atoms don't vibrate. Whether a layer could be grown, or would relax its strain, separate or take another structure, is untested. Each bulk layer keeps a centre of inversion, so a ferroelectric is calculated unpolarised. The superlattice's free planes can polarise. In five junctions with a titanate, barring their moves in the plane changed the r²SCAN line-up by up to 0.05 eV. Relaxed in the DFT code's r²SCAN, eleven alloys' lattice constants lay from 0.1% below to 0.8% above the interpolated ones, so an alloy's strains can be out by that much. Two B cations in equal amounts are in rock-salt order, whose gap may be far from a random alloy's. The layers share an AO plane at one interface and a BO₂ plane at the other, and the barriers are the mean of the two. Those planes leave no charge even where the cations' valences differ, so any electron gas is left out.", "definitions": "The barrier for electrons is the second layer's conduction edge less the first's, and that for holes is the first's valence edge less the second's. Of the four methods, the last is the result, and the only one that the check against measurements speaks of. The substrate only sets the lattice in the plane. Strain is positive under tension, against a lattice that in an alloy is interpolated linearly between calculated ones.", "barriers_from_the_first_layer_into_the_second_eV": {"r²SCAN": {"electrons": -1.335, "holes": 0.384}, "HSE06": {"electrons": -1.05, "holes": 0.561}, "dielectric-dependent hybrid": {"electrons": -1.087, "holes": 0.562}, "that hybrid with spin–orbit coupling": {"electrons": -0.415, "holes": 0.528}}, "calculated_alignment": "staggered (type II)", "layers": [{"material": "BiGaO₃", "is_an_ordered_model_of_an_alloy": false, "strains_along_the_cell_vectors_in_the_plane_percent": [0.71, 0.71], "principal_strains_in_the_plane_percent": [0.71, 0.71], "strain_along_the_growth_percent": -0.9, "mean_bonds_A": {"Ga–O": 2.003}, "mean_B_O_B_angles_degrees": {"in the plane": 152.2, "across the plane": 151.1}, "electronic_permittivity_r2scan": 6.23, "share_of_exact_exchange": 0.16, "orbitals_of_the_edges_r2scan": {"valence": {"O 2p": 0.824, "Bi 6s": 0.161}, "conduction": {"O 2s": 0.121, "O 2p": 0.191, "Bi 6p": 0.685}}, "gap_eV": {"r²SCAN": 3.16, "HSE06": 3.768, "dielectric-dependent hybrid": 3.838, "that hybrid with spin–orbit coupling": 3.188}, "structure_before_relaxing_A": {"symbols": ["O", "O", "O", "O", "O", "O", "O", "O", "O", "O", "O", "O", "Ga", "Ga", "Ga", "Ga", "Bi", "Bi", "Bi", "Bi"], "cell": [[5.524, 0.0, 0.0], [0.0, 5.524, 0.0], [0.0, 0.0, 7.724094]], "positions": [[1.2429, 1.5191, -0.193101], [4.0049, 1.2429, 0.193101], [1.5191, 4.2811, -0.193101], [4.2811, 4.0049, 0.193101], [0.276201, 0.0, 1.931024], [2.485799, 2.762, 1.931024], [1.2429, 1.5191, 4.055149], [4.0049, 1.2429, 3.668946], [1.5191, 4.2811, 4.055149], [4.2811, 4.0049, 3.668946], [-0.276201, 0.0, 5.793071], [3.038201, 2.762, 5.793071], [0.0, 0.0, 0.0], [2.762, 2.762, 0.0], [0.0, 0.0, 3.862047], [2.762, 2.762, 3.862047], [2.762, 0.0, 1.931024], [0.0, 2.762, 1.931024], [2.762, 0.0, 5.793071], [0.0, 2.762, 5.793071]]}, "structure_after_relaxing_A": {"symbols": ["O", "O", "O", "O", "O", "O", "O", "O", "O", "O", "O", "O", "Ga", "Ga", "Ga", "Ga", "Bi", "Bi", "Bi", "Bi"], "cell": [[5.524, 0.0, 0.0], [0.0, 5.524, 0.0], [0.0, 0.0, 7.686821]], "positions": [[1.127355, 1.617903, 7.350842], [3.889355, 1.144097, 0.335979], [1.634645, 4.379903, 7.350842], [4.396645, 3.906097, 0.335979], [0.480012, 0.124218, 1.921705], [2.281988, 2.886218, 1.921705], [1.127355, 1.617903, 4.17939], [3.889355, 1.144097, 3.507431], [1.634645, 4.379903, 4.17939], [4.396645, 3.906097, 3.507431], [5.043988, -0.124218, 5.765116], [3.242012, 2.637782, 5.765116], [0.0, 0.0, 0.0], [2.762, 2.762, 0.0], [-0.0, 0.0, 3.843411], [2.762, 2.762, 3.843411], [2.799208, -0.231319, 1.921705], [-0.037208, 2.530681, 1.921705], [2.724792, 0.231319, 5.765116], [0.037208, 2.993319, 5.765116]]}}, {"material": "Ba₀.₅Sr₀.₅TiO₃", "is_an_ordered_model_of_an_alloy": true, "strains_along_the_cell_vectors_in_the_plane_percent": [-1.11, -1.11], "principal_strains_in_the_plane_percent": [-1.11, -1.11], "strain_along_the_growth_percent": 0.75, "mean_bonds_A": {"Ti–O": 1.965}, "mean_B_O_B_angles_degrees": {"in the plane": 178.3, "across the plane": 180.0}, "electronic_permittivity_r2scan": 5.83, "share_of_exact_exchange": 0.172, "orbitals_of_the_edges_r2scan": {"valence": {"O 2p": 0.999}, "conduction": {"Ti 3d": 1.0}}, "gap_eV": {"r²SCAN": 2.208, "HSE06": 3.28, "dielectric-dependent hybrid": 3.312, "that hybrid with spin–orbit coupling": 3.3}, "structure_before_relaxing_A": {"symbols": ["O", "O", "O", "O", "O", "O", "O", "O", "O", "O", "O", "O", "Ti", "Ti", "Ti", "Ti", "Ba", "Sr", "Ba", "Sr"], "cell": [[5.524, 0.0, 0.0], [0.0, 5.524, 0.0], [0.0, 0.0, 7.953082]], "positions": [[1.2429, 1.5191, -0.198822], [4.0049, 1.2429, 0.198822], [1.5191, 4.2811, -0.198822], [4.2811, 4.0049, 0.198822], [0.276207, 0.0, 1.98827], [2.485793, 2.762, 1.98827], [1.2429, 1.5191, 4.175363], [4.0049, 1.2429, 3.777719], [1.5191, 4.2811, 4.175363], [4.2811, 4.0049, 3.777719], [-0.276207, 0.0, 5.964811], [3.038207, 2.762, 5.964811], [0.0, 0.0, 0.0], [2.762, 2.762, 0.0], [0.0, 0.0, 3.976541], [2.762, 2.762, 3.976541], [2.762, 0.0, 1.98827], [0.0, 2.762, 1.98827], [2.762, 0.0, 5.964811], [0.0, 2.762, 5.964811]]}, "structure_after_relaxing_A": {"symbols": ["O", "O", "O", "O", "O", "O", "O", "O", "O", "O", "O", "O", "Ti", "Ti", "Ti", "Ti", "Ba", "Sr", "Ba", "Sr"], "cell": [[5.524, 0.0, 0.0], [0.0, 5.524, 0.0], [0.0, 0.0, 7.959382]], "positions": [[1.359975, 1.402015, 7.959351], [4.16397, 1.401981, 8.1e-05], [1.36003, 4.122019, 7.959301], [4.164025, 4.121985, 3.1e-05], [-1e-05, -0.000132, 1.989845], [2.761975, 2.762056, 1.989845], [1.359975, 1.402015, 3.979722], [4.16397, 1.401981, 3.97961], [1.36003, 4.122019, 3.979772], [4.164025, 4.121985, 3.97966], [5.52401, 0.000132, 5.969536], [2.762025, 2.761944, 5.969536], [0.0, -0.0, 0.0], [2.762, 2.762, 0.0], [0.0, -0.0, 3.979691], [2.762, 2.762, 3.979691], [2.761997, -3e-05, 1.989845], [3.3e-05, 2.76202, 1.989845], [2.762003, 3e-05, 5.969536], [-3.3e-05, 2.76198, 5.969536]]}}], "superlattice": {"thicknesses_A": {"Ba₀.₅Sr₀.₅TiO₃": 21.9, "BiGaO₃": 25.0}, "atoms_held": [1, 3, 6, 8, 11, 14, 17, 20, 23, 26, 29, 31, 34, 36, 39, 42, 45, 48, 51, 53, 56, 59, 63, 66, 70, 73, 76, 79, 82, 85, 89, 92, 95, 98, 102, 105, 108, 111, 115, 118], "structure_before_relaxing_A": {"symbols": ["O", "O", "O", "O", "O", "O", "O", "O", "O", "O", "O", "O", "O", "O", "O", "O", "O", "O", "O", "O", "O", "O", "O", "O", "O", "O", "O", "O", "O", "O", "O", "O", "O", "Ti", "Ti", "Ti", "Ti", "Ti", "Ti", "Ti", "Ti", "Ti", "Ti", "Ti", "Ba", "Ba", "Ba", "Sr", "Sr", "Sr", "Ba", "Ba", "Sr", "Sr", "Sr", "O", "O", "O", "O", "O", "O", "O", "O", "O", "O", "O", "O", "O", "O", "O", "O", "O", "O", "O", "O", "O", "O", "O", "O", "O", "O", "O", "O", "O", "O", "O", "O", "O", "O", "O", "O", "O", "O", "O", "Ga", "Ga", "Ga", "Ga", "Ga", "Ga", "Ga", "Ga", "Ga", "Ga", "Ga", "Ga", "Ga", "Bi", "Bi", "Bi", "Bi", "Bi", "Bi", "Bi", "Bi", "Bi", "Bi", "Bi", "Bi", "Bi"], "cell": [[5.524, 0.0, 0.0], [0.0, 5.524, 0.0], [0.0, 0.0, 46.870469]], "positions": [[1.359975, 1.402015, 46.870438], [1.359975, 1.402015, 7.959351], [1.359975, 1.402015, 15.918733], [4.16397, 1.401981, 7.959463], [4.16397, 1.401981, 15.918845], [1.36003, 4.122019, 46.870388], [1.36003, 4.122019, 7.959301], [1.36003, 4.122019, 15.918683], [4.164025, 4.121985, 7.959413], [4.164025, 4.121985, 15.918795], [5.52399, 5.523868, 1.989845], [5.52399, 5.523868, 9.949227], [5.52399, 5.523868, 17.908609], [2.761975, 2.762056, 1.989845], [2.761975, 2.762056, 9.949227], [2.761975, 2.762056, 17.908609], [1.359975, 1.402015, 3.979722], [1.359975, 1.402015, 11.939104], [1.359975, 1.402015, 19.898486], [4.16397, 1.401981, 3.97961], [4.16397, 1.401981, 11.938992], [4.16397, 1.401981, 19.898374], [1.36003, 4.122019, 3.979772], [1.36003, 4.122019, 11.939154], [1.36003, 4.122019, 19.898536], [4.164025, 4.121985, 3.97966], [4.164025, 4.121985, 11.939042], [4.164025, 4.121985, 19.898424], [1e-05, 0.000132, 5.969536], [1e-05, 0.000132, 13.928918], [2.762025, 2.761944, 5.969536], [2.762025, 2.761944, 13.928918], [2.762025, 2.761944, 21.8883], [0.0, 0.0, 0.0], [0.0, 0.0, 7.959382], [0.0, 0.0, 15.918764], [2.762, 2.762, 7.959382], [2.762, 2.762, 15.918764], [0.0, 0.0, 3.979691], [0.0, 0.0, 11.939073], [0.0, 0.0, 19.898455], [2.762, 2.762, 3.979691], [2.762, 2.762, 11.939073], [2.762, 2.762, 19.898455], [2.761997, 5.52397, 1.989845], [2.761997, 5.52397, 9.949227], [2.761997, 5.52397, 17.908609], [3.3e-05, 2.76202, 1.989845], [3.3e-05, 2.76202, 9.949227], [3.3e-05, 2.76202, 17.908609], [2.762003, 3e-05, 5.969536], [2.762003, 3e-05, 13.928918], [5.523967, 2.76198, 5.969536], [5.523967, 2.76198, 13.928918], [5.523967, 2.76198, 21.8883], [1.127355, 1.617903, 23.474027], [1.127355, 1.617903, 31.160848], [1.127355, 1.617903, 38.847669], [3.889355, 1.144097, 24.145985], [3.889355, 1.144097, 31.832806], [3.889355, 1.144097, 39.519627], [3.889355, 1.144097, 0.335979], [1.634645, 4.379903, 23.474027], [1.634645, 4.379903, 31.160848], [1.634645, 4.379903, 38.847669], [4.396645, 3.906097, 24.145985], [4.396645, 3.906097, 31.832806], [4.396645, 3.906097, 39.519627], [4.396645, 3.906097, 0.335979], [0.480012, 0.124218, 25.731711], [0.480012, 0.124218, 33.418532], [0.480012, 0.124218, 41.105353], [2.281988, 2.886218, 25.731711], [2.281988, 2.886218, 33.418532], [2.281988, 2.886218, 41.105353], [1.127355, 1.617903, 27.989396], [1.127355, 1.617903, 35.676217], [1.127355, 1.617903, 43.363038], [3.889355, 1.144097, 27.317437], [3.889355, 1.144097, 35.004258], [3.889355, 1.144097, 42.691079], [1.634645, 4.379903, 27.989396], [1.634645, 4.379903, 35.676217], [1.634645, 4.379903, 43.363038], [4.396645, 3.906097, 27.317437], [4.396645, 3.906097, 35.004258], [4.396645, 3.906097, 42.691079], [5.043988, 5.399782, 21.888301], [5.043988, 5.399782, 29.575122], [5.043988, 5.399782, 37.261943], [5.043988, 5.399782, 44.948764], [3.242012, 2.637782, 29.575122], [3.242012, 2.637782, 37.261943], [3.242012, 2.637782, 44.948764], [0.0, 0.0, 23.810006], [0.0, 0.0, 31.496827], [0.0, 0.0, 39.183648], [2.762, 2.762, 23.810006], [2.762, 2.762, 31.496827], [2.762, 2.762, 39.183648], [2.762, 2.762, -0.0], [0.0, 0.0, 27.653417], [0.0, 0.0, 35.340238], [0.0, 0.0, 43.027059], [2.762, 2.762, 27.653417], [2.762, 2.762, 35.340238], [2.762, 2.762, 43.027059], [2.799208, 5.292681, 25.731711], [2.799208, 5.292681, 33.418532], [2.799208, 5.292681, 41.105353], [5.486792, 2.530681, 25.731711], [5.486792, 2.530681, 33.418532], [5.486792, 2.530681, 41.105353], [2.724792, 0.231319, 21.888301], [2.724792, 0.231319, 29.575122], [2.724792, 0.231319, 37.261943], [2.724792, 0.231319, 44.948764], [0.037208, 2.993319, 29.575122], [0.037208, 2.993319, 37.261943], [0.037208, 2.993319, 44.948764]]}, "structure_after_relaxing_A": {"symbols": ["O", "O", "O", "O", "O", "O", "O", "O", "O", "O", "O", "O", "O", "O", "O", "O", "O", "O", "O", "O", "O", "O", "O", "O", "O", "O", "O", "O", "O", "O", "O", "O", "O", "Ti", "Ti", "Ti", "Ti", "Ti", "Ti", "Ti", "Ti", "Ti", "Ti", "Ti", "Ba", "Ba", "Ba", "Sr", "Sr", "Sr", "Ba", "Ba", "Sr", "Sr", "Sr", "O", "O", "O", "O", "O", "O", "O", "O", "O", "O", "O", "O", "O", "O", "O", "O", "O", "O", "O", "O", "O", "O", "O", "O", "O", "O", "O", "O", "O", "O", "O", "O", "O", "O", "O", "O", "O", "O", "O", "Ga", "Ga", "Ga", "Ga", "Ga", "Ga", "Ga", "Ga", "Ga", "Ga", "Ga", "Ga", "Ga", "Bi", "Bi", "Bi", "Bi", "Bi", "Bi", "Bi", "Bi", "Bi", "Bi", "Bi", "Bi", "Bi"], "cell": [[5.524, 0.0, 0.0], [0.0, 5.524, 0.0], [0.0, 0.0, 46.870469]], "positions": [[1.375683, 1.369723, 46.69923], [1.359975, 1.402015, 7.959351], [1.359767, 1.384311, 15.891924], [4.16397, 1.401981, 7.959463], [4.160307, 1.38612, 15.938662], [1.390942, 4.136136, 46.734695], [1.36003, 4.122019, 7.959301], [1.357059, 4.09813, 15.896336], [4.164025, 4.121985, 7.959413], [4.154255, 4.099082, 15.95027], [5.592382, 5.538879, 1.99028], [5.52399, 5.523868, 9.949227], [5.586527, 5.516994, 17.895113], [2.647263, 2.743732, 2.036746], [2.761975, 2.762056, 9.949227], [2.669932, 2.735325, 17.920391], [1.338619, 1.38349, 4.029701], [1.359975, 1.402015, 11.939104], [1.442335, 1.292433, 20.08751], [4.148, 1.39474, 3.964761], [4.16397, 1.401981, 11.938992], [4.23706, 1.405957, 19.790127], [1.325201, 4.114802, 4.021136], [1.36003, 4.122019, 11.939154], [1.359864, 4.051954, 19.96724], [4.139569, 4.122589, 3.950533], [4.164025, 4.121985, 11.939042], [4.166691, 4.101097, 19.778772], [-0.021729, -0.004941, 5.974129], [1e-05, 0.000132, 13.928918], [2.769769, 2.762095, 5.981297], [2.762025, 2.761944, 13.928918], [3.009364, 2.625285, 21.846439], [-0.017408, 0.081017, 0.080382], [0.0, 0.0, 7.959382], [-0.000612, 0.044926, 15.941154], [2.762, 2.762, 7.959382], [2.744014, 2.799237, 15.905893], [0.027624, 0.014105, 4.024571], [0.0, 0.0, 11.939073], [-0.048463, 0.053989, 19.9429], [2.774983, 2.76778, 3.959045], [2.762, 2.762, 11.939073], [2.770626, 2.859042, 19.874108], [2.768079, 5.512615, 1.974183], [2.761997, 5.52397, 9.949227], [2.75631, 5.549023, 17.921382], [-0.000391, 2.788574, 2.060127], [3.3e-05, 2.76202, 9.949227], [-0.011063, 2.800701, 17.87373], [2.764866, -0.000609, 5.976307], [2.762003, 3e-05, 13.928918], [5.526609, 2.765758, 5.988495], [5.523967, 2.76198, 13.928918], [5.515776, 2.849853, 21.812543], [1.279984, 1.479025, 23.461477], [1.127355, 1.617903, 31.160848], [1.162534, 1.604565, 38.830457], [3.91288, 1.110289, 23.970906], [3.889355, 1.144097, 31.832806], [3.962103, 1.204355, 39.540338], [4.169888, 1.348933, 0.105281], [1.685748, 4.396959, 23.623938], [1.634645, 4.379903, 31.160848], [1.655304, 4.383082, 38.845113], [4.38886, 3.87147, 24.1211], [4.396645, 3.906097, 31.832806], [4.447598, 3.887822, 39.485416], [4.288102, 3.999428, 0.117459], [0.446438, 0.075578, 25.731361], [0.480012, 0.124218, 33.418532], [0.463824, 0.0944, 41.090424], [2.333896, 2.921646, 25.751389], [2.281988, 2.886218, 33.418532], [2.311447, 2.902758, 41.079302], [1.172522, 1.602808, 27.990887], [1.127355, 1.617903, 35.676217], [1.253019, 1.511118, 43.4054], [3.989, 1.227306, 27.270109], [3.889355, 1.144097, 35.004258], [3.880756, 1.08814, 42.806539], [1.675834, 4.400093, 27.968228], [1.634645, 4.379903, 35.676217], [1.714488, 4.427831, 43.192578], [4.464139, 3.877352, 27.365266], [4.396645, 3.906097, 35.004258], [4.412201, 3.861874, 42.686784], [5.292099, 5.436884, 21.849212], [5.053463, 5.386936, 29.571559], [5.043988, 5.399782, 37.261943], [5.23973, 5.307243, 44.914828], [3.246649, 2.659097, 29.584139], [3.242012, 2.637782, 37.261943], [3.129047, 2.657781, 44.931141], [-0.011425, -0.051641, 23.794528], [0.0, 0.0, 31.496827], [-0.004953, 0.016366, 39.176243], [2.755004, 2.773099, 23.796793], [2.762, 2.762, 31.496827], [2.768294, 2.754448, 39.167633], [2.751868, 2.796055, 0.05323], [-0.012337, 0.016224, 27.650104], [0.0, 0.0, 35.340238], [-0.002428, -0.019401, 43.002094], [2.767222, 2.749282, 27.668748], [2.762, 2.762, 35.340238], [2.737752, 2.775468, 43.014955], [2.662957, 5.228673, 25.652792], [2.799208, 5.292681, 33.418532], [2.704341, 5.250795, 41.159199], [5.403563, 2.544777, 25.791053], [5.486792, 2.530681, 33.418532], [5.423412, 2.561984, 41.047315], [2.660051, 0.351176, 22.033219], [2.68176, 0.215407, 29.590984], [2.724792, 0.231319, 37.261943], [2.639294, 0.346659, 44.78767], [0.000423, 3.003736, 29.560777], [0.037208, 2.993319, 37.261943], [-0.14873, 3.082796, 45.169614]]}}, "run_times": ["r²SCAN relaxation of a strained layer in the DFT code, 4 runs (20 atoms): 21 to 63 s each on 16 vCPUs (AMD EPYC, Intel Xeon).", "r²SCAN bands and permittivity of a strained layer in the DFT code, 2 runs (20 atoms): 53 to 145 s each on 16 vCPUs (AMD EPYC, Intel Xeon).", "r²SCAN, HSE06, dielectric-dependent hybrid and spin–orbit levels of a strained layer in the DFT code, 2 runs (20 atoms): 88 to 193 s each on 16 vCPUs (AMD EPYC, Intel Xeon).", "r²SCAN relaxation of the superlattice (120 atoms): 442 s on 16 vCPUs (Intel Xeon)."]}